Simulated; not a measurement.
{"formula": "AlAs", "space_group": "F-43m", "property": "relaxed structure and ground state", "method": {"name": "r²SCAN", "program": "dft", "in_general": "The crystal is relaxed with density functional theory in a plane-wave PAW code, using r²SCAN, a meta-GGA functional, with spin. DFT starts from a learned potential's guess (PET-MAD or PET-OMat) where that lies near the starting structure, and from the starting structure too where the guess goes far. A few collinear magnetic orders are tried wherever a moment survives, and the relaxation keeps the starting symmetry unless such an order lowers it. All this is at 0 K, for perfectly ordered crystals, without zero-point energy, spin–orbit coupling, a Hubbard U or long-range dispersion forces."}, "values": {"volume_Å3_per_atom": 22.89, "density_g_per_cm3": 3.7, "formation_energy_eV_per_atom": -0.626, "cohesive_energy_eV_per_atom": 3.86, "band_gap_eV": 1.81, "least_direct_gap_eV": 2.63, "magnetic_order": "none"}, "structure": {"cell": {"a": 5.678}, "sites": [["Al", "4a", 0, 0, 0], ["As", "4c", 0.25, 0.25, 0.25]], "relaxed_in": "r²SCAN", "starting_structure": "a measured one from the Crystallography Open Database", "before_relaxation": {"space_group": "F-43m", "cell": {"a": 5.661}, "sites": [["Al", "4a", 0, 0, 0], ["As", "4c", 0.25, 0.25, 0.25]]}}, "measured": ["Measured at an unlisted temperature: a = 5.661 Å (Leszczynski et al., Crystal Research and Technology 27, 97, 1992; COD 1540257). The relaxed volume is 0.9% larger."], "notes_on_the_results": {"notes": ["Relaxed AlAs: space group F-43m, 2 atoms in the primitive cell, 22.89 Å³ per atom, 3.70 g/cm³", "Neighbours: Al has 4 As at 2.46 Å [AlAs₄ tetrahedron]. As has 4 Al at 2.46 Å.", "Formation energy: −0.626 eV per atom, from fcc Al (space group Fm-3m) and black As (space group Cmce, not its usual form).", "Magnetism: no moments survive from a start with parallel spins.", "Band gap (r²SCAN): 1.81 eV, indirect, from Γ to X. The least direct gap is 2.63 eV, at Γ."]}, "run_times": {"this_calculation": ["r²SCAN single point, 2 runs (2 atoms): 1 s (9×9×9 k-mesh) and 3 s (6×6×6 k-mesh, spin-polarised) on 4 vCPUs (Intel Xeon 6975P-C).", "r²SCAN relaxation (2 atoms, 6×6×6 k-mesh, 3 steps): 3 s on 4 vCPUs (Intel Xeon 6975P-C).", "r²SCAN single point with band energies, 4 runs (2 atoms, 6×6×6 k-mesh): from 1 s (bands at 52 k-points) to 1 s (bands at 11 k-points) on 4 vCPUs (Intel Xeon), summing to 4 s.", "Together these used 44 vCPU-seconds."]}}